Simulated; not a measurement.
{"formula": "GdCuSnSe3", "space_group": "Cmcm", "property": "Mössbauer parameters", "of": {"nucleus": "119Sn"}, "method": {"name": "r²SCAN", "program": "dft", "known_error": "In our tests its isomer shifts missed 27 measured ones by 0.12 mm/s on average, and its splittings were typically a quarter off, and too large for tin(II)."}, "notes": ["The parameters are for atoms at rest. Velocities are for the γ ray of 23.87 keV. The splitting has the sign of eQVzz, for the excited level's tabulated quadrupole moment Q of −132 mb (Stone, IAEA, INDC(NDS)-0833, 2021).", "The hyperfine field rests on the calculated magnetic order, leaves out its orbital and dipolar parts, and isn't given as a value. At Sb in Pd₂MnSb it was 15% too large (Phys. Rev. C 13, OSTI 7362589).", "The isomer shift is against CaSnO₃ or SnO₂, from the density at the nucleus by a straight line that is fitted to the measured shifts of 27 sites. How well it ranks similar crystals hasn't been tested.", "Spin–orbit coupling is left out, which can move the gradients at and beside Gd and Sn. In our tests it moved some heavy elements' by next to nothing, and Bi's in Bi₂Se₃ by over half.", "The gradients are those of the magnetic state, whose order, uneven filling of the orbitals or slight distortion can give a site a gradient or an asymmetry that the structure's symmetry forbids.", "The remaining notes are on the crystal's structure and ground state.", "The gap in r²SCAN is typically 20 to 30% too narrow, by our tests.", "r²SCAN can choose the wrong magnetic order, or give one to a crystal that really has none."], "structure": {"cell": {"a": 4.034, "b": 13.444, "c": 10.69}, "sites": [["Gd", "4a", 0, 0, 0], ["Cu", "4c", 0, 0.472, 0.25], ["Sn", "4c", 0, 0.763, 0.25], ["Se", "4c", 0, 0.0821, 0.25], ["Se", "8f", 0, 0.3576, 0.0725]], "relaxed_in": "r²SCAN", "starting_structure": "a calculated one from the Open Quantum Materials Database"}, "values": {"sites": {"Sn": {"isomer_shift_mm_per_s": 3.96, "quadrupole_splitting_mm_per_s": 0.33, "Vzz_1e21_V_per_m2": -3.94, "asymmetry": 0.09, "Vzz_axis": "along a", "contact_hyperfine_field_T": null}}}, "ground_state": {"method": "r²SCAN", "program": "dft", "energy_above_hull_meV_per_atom": 43, "magnetic_order": "antiferromagnetic"}, "notes_on_the_results": {"notes": ["At Sn the calculation gives a contact hyperfine field of zero.", "By Löwdin's projections, Sn's valence shell holds 1.94 s and 1.55 p electrons, of which the p orbital along the axis of Vzz holds 0.54 electrons, and the two across it 0.50 each on average. These counts move charge from anions to cations, so they compare only between sites with like neighbours, and to about 0.03 electron. In our tests an imbalance of under 0.2 electron followed the gradient poorly. In a few test crystals an s electron was worth about +3.6 mm/s of shift, and a p electron −0.4."]}, "run_times": {"this_property": ["r²SCAN single point with electric field gradients (12 atoms, 144 k-points, spin-polarised): 68 s on 16 vCPUs (Intel Xeon).", "r²SCAN single point (12 atoms, 144 k-points, spin-polarised): 23 s on 16 vCPUs (AMD EPYC).", "Together these used 24 vCPU-minutes."]}}